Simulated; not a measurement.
{"formula": "C2H6MnO6", "space_group": "P2_1/c", "property": "altermagnetism and spin splitting", "method": {"name": "r²SCAN+U+rVV10 (U = 1.7 eV on Mn)", "program": "dft", "known_error": "Its classing of a given order agreed with a second analysis for all 137 antiferromagnets in our tests, and r²SCAN overstated the largest splitting by 40% in the one metal that we set against photoemission (Yang et al., arXiv:2405.12575)."}, "notes": ["These values belong to the calculated collinear order, which may well not be the real one, and another order would have others.", "The remaining notes are on the crystal's structure and ground state.", "In our tests on oxides of divalent Mn or Ni, the gap in r²SCAN with a U was mostly too narrow, by up to 1.8 eV.", "r²SCAN+U+rVV10 can choose the wrong magnetic order, or give one to a crystal that really has none."], "caution": "Some of these results are doubtful; see the notes after them.", "structure": {"cell": {"a": 8.724, "b": 7.045, "c": 9.565, "beta": 98}, "sites": [["Mn", "2a", 0, 0, 0], ["Mn", "2d", 0.5, 0, 0.5], ["H", "4e", 0.0441, 0.1516, 0.2777], ["H", "4e", 0.1658, 0.0424, 0.624], ["H", "4e", 0.2086, 0.1027, 0.2347], ["H", "4e", 0.262, 0.6282, 0.4496], ["H", "4e", 0.2988, 0.088, 0.9815], ["H", "4e", 0.4031, 0.7572, 0.7494], ["C", "4e", 0.1658, 0.5974, 0.0726], ["C", "4e", 0.481, 0.1902, 0.2083], ["O", "4e", 0.0566, 0.7092, 0.0867], ["O", "4e", 0.0999, 0.1253, 0.1971], ["O", "4e", 0.2262, 0.002, 0.9249], ["O", "4e", 0.2759, 0.6361, 0.0041], ["O", "4e", 0.4111, 0.088, 0.2866], ["O", "4e", 0.4261, 0.2624, 0.5845]], "relaxed_in": "r²SCAN+U+rVV10 (U = 1.7 eV on Mn)", "starting_structure": "a measured one from the Crystallography Open Database"}, "values": {"is_altermagnet": true, "largest_spin_moment_within_a_sphere_μB": 4.28, "wave_type": "d", "mean_splitting_in_the_top_1_eV_of_filled_states_eV": 0.005, "mean_splitting_in_the_bottom_1_eV_of_empty_states_eV": 0.021, "largest_splitting_in_those_filled_states_eV": 0.026, "is_clearly_below_other_sorts_of_order": false, "best_other_order_less_best_altermagnet_meV_per_magnetic_atom": null}, "ground_state": {"method": "r²SCAN+U+rVV10", "program": "dft", "energy_above_hull_meV_per_atom": 89, "magnetic_order": "antiferromagnetic"}, "notes_on_the_results": {"notes": ["In the calculated order, spins are parallel out to 5.61 Å, and opposed in all of the Mn1–Mn1 pairs at 5.94 Å and in all of the Mn2–Mn2 pairs at 5.94 Å. An element's sites are numbered as they come in the structure. The real crystal's pattern can be another.", "It is an altermagnet, of d-wave type. No translation or inversion takes one spin's atoms to the other's, but a twofold screw rotation does. So the two spins' bands are split, with a sign that changes across two surfaces through Γ. Of the orders that were searched, the best that isn't an altermagnet came out no higher than it. That compares the best order of each sort on the structure and k-points of the search's rougher runs, and so leaves out what each gains by relaxing. An order that alternates from cell to cell is no altermagnet. For each of the 7 distinct ways to double the cell, the one that is most like this order was also run, with no atom moved from this order's own relaxed structure. The lowest of those, which alternates across the (100) planes, lies within 0.5 meV per Mn of it, which is too close to rank.", "The splittings leave out spin–orbit coupling, and are between each band and the same band of the other spin at its k-point. A mean splitting is over a mesh of 251 k-points that is skewed to keep off the planes where symmetry allows no splitting. The largest splitting found in the top 1 eV of the filled states is 0.026 eV, between −0.14 and −0.11 eV from the valence top, at a point near k = (0.38, 0.24, 0.27). Bands are paired in order of energy, which understates a splitting where they cross. Here k is in the reciprocal axes of the conventional cell."]}, "run_times": {"this_property": ["r²SCAN+U+rVV10 single point with band energies (60 atoms, 72 k-points, bands at 125 k-points, spin-polarised): 1.7 min on 16 vCPUs (AMD EPYC).", "r²SCAN+U+rVV10 single point, 8 runs (spin-polarised): from 33 s (60 atoms, 48 k-points) to 56 s (120 atoms, 24 k-points) on 16 vCPUs (AMD EPYC), summing to 6.6 min.", "Together these used 2.2 vCPU-hours."]}}